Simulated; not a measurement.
{"formula": "HfTaC", "space_group": "P3m1", "property": "orbital make-up of the electronic states", "method": {"name": "r²SCAN, with Löwdin's projections of the states", "program": "our DFT code", "known_error": "In our tests on 61 crystals, our DFT code and VASP agreed within 0.05 eV on a centre and 1 point on a share nine times in ten, but another choice of orbitals often changes a share by 10 to 60% of itself, and typically moves a centre by 0.1 eV, or by 0.3 for an early metal's d and 0.7 for a metal's p."}, "notes": ["Our DFT code projects the states on free atoms' orbitals, made orthogonal by Löwdin's method, and our own script averages over energy, so counts and shares are approximate.", "A shell's centre is the mean energy of the middle 80% of its filled states, over all its element's atoms, and its marks are the means around their 10% and 90% points. Its count includes its share of the bonds, so a formally empty shell has one too.", "Energies are from the Fermi level, and states are counted down to −17 eV. A shell may have gaps between its marks, so its centre is a mean and needn't be a level. Weight in a distant band can pull a mark far out, and the centre too.", "Densities of states are of both spins, and are converged to about 5%, except beside narrow peaks and in dips. Those at the Fermi level are averaged over about 0.1 eV, so beside a steep edge they take in its tail.", "The rest of the states lies in shells that aren't named, such as most elements' outer s, or in no orbital, as between the atoms. Most metals' empty p shells aren't projected on, so their neighbours' counts and shares take in part of that weight.", "These states are calculated without spin–orbit coupling, which would split Hf 5d and Ta 5d."], "caution": "The crystal's structure or ground state is in some doubt; see the notes after the results.", "structure": {"cell": {"a": 3.176, "c": 5.119}, "sites": [["Hf", "1a", 0, 0, 0], ["Ta", "1b", "1/3", "2/3", 0.4996], ["C", "1c", "2/3", "1/3", 0.2633]], "relaxed_in": "r²SCAN", "starting_structure": "a calculated one from the Alexandria database"}, "values": {"filled_shells": {"Hf 5d": {"electrons_per_atom": 2.9, "centre_eV": -2.41, "lower_mark_eV": null, "upper_mark_eV": -0.3}, "Ta 5d": {"electrons_per_atom": 3.8, "centre_eV": -2.55, "lower_mark_eV": -7.1, "upper_mark_eV": -0.5}, "C 2p": {"electrons_per_atom": 3.3, "centre_eV": -3.96, "lower_mark_eV": -5.7, "upper_mark_eV": -2.0}}, "states_at_the_fermi_level_per_eV_per_atom": 0.77, "mean_states_per_eV_per_atom_in_ranges_from_the_fermi_level": {"−1.5 to 0 eV": 0.72, "−0.3 to 0 eV": 0.81, "0 to 0.3 eV": 0.65, "0 to 1.5 eV": 0.34}, "shares_at_the_fermi_level_percent": {"Ta 5d": 41, "Hf 5d": 38, "C 2p": 8, "the rest": 14}, "states_at_the_fermi_level_per_eV_per_atom_of_its_element": {"Hf 5d": 0.88, "Ta 5d": 0.94, "C 2p": 0.19}}, "ground_state": {"method": "r²SCAN", "program": "our DFT code", "energy_above_hull_meV_per_atom": 78, "magnetic_order": "ferromagnetic", "kind_of_order_is_decided_in_this_method": false}, "notes_on_the_results": {"notes": ["Part of Hf 5d lies far down, among the s bands, which pull its lower mark down to −7.6 eV, so that isn't given as a value.", "Within 1.5 eV of the Fermi level the density of states, per eV and atom and averaged over about 0.1 eV, is highest (0.96) at −1.20 eV. It stays above half of that from −2.23 to −0.73 eV, which reaches beyond those 1.5 eV. Within 1.5 eV of the Fermi level it is lowest (0.14) at +0.75 eV.", "The remaining notes are on the crystal's structure and ground state.", "The magnetic order is undecided, since the lowest states are too close to rank with confidence. DFT often gives a metal weak moments that the real one lacks, so this one's may not be real."]}, "run_times": {"this_property": ["Our DFT code, r²SCAN single point with density of states (3 atoms, 1,183 k-points, 7,488-point k-mesh for the density of states, spin-polarised): 1.9 min on 4 vCPUs (AMD EPYC)."]}}